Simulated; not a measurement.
{"material": "Fd-3m HfMo₂(100) on Im-3m Ta(100)", "family": "joints between two conductors", "design": {"substrate": "Ta", "film": "HfMo2", "fit": 1}, "method": "One abrupt interface between two stoichiometric slabs in vacuum, at 0 K, with the film strained to the substrate. Indices are on the axes of each space group's standard setting. Each crystal was relaxed beforehand in r²SCAN+rVV10 in VASP. The learned potential PET-MAD ranked its faces and endings, and with D3 chose the arrangement, and but for magnetic metals and some other magnets set the film's thinning and inner displacements and each slab's far face, which DFT holds as they are. r²SCAN+rVV10 in our DFT code (PAW, 480 eV, dipole correction) relaxed up to 6 Å on each side of the interface, and the same atoms of each slab alone, for up to three pairs of endings. The values are those of the pair with the highest work of separation less the cost of its two cuts, which is the potential's less what the bare slabs gain in DFT.", "check_against_measurements": {"summary": "The works were compared with published values for 30 pairs. The 6 pairs of solid elements, whose values rest on estimated surface energies, were 0.27 J/m² off (root mean square), but the 24 of a metal on a carbide, nitride or boride, mostly measured as liquid drops and then raised by 28% (the median by which the solid metals' calculated surface energies exceed their liquids' measured surface tensions), were 1.3 J/m² too high on average, and their differences hardly beat predicting none (1.15 against 1.26 J/m²). The work functions of 41 faces, nearly all of elements, were 0.31 eV off, and 0.11 eV too low on average. Works between other compounds, and the distance, are unchecked. About a fifth of the library was added after this comparison: most of its magnets, ordered alloys and semimetals, every crystal of over 24 atoms, and those with Pr, Nd or a noble gas.", "properties": {"work of separation": {"bar": "missed, with an error in a change of 1.18 J/m², against a bar of 0.45 and 1.44 for predicting no change", "least_change_taken_as_resolved": "1.45 J/m²"}, "contact potential": {"bar": "missed, with an error in a change of 0.41 eV, against a bar of 0.30 and 0.82 for predicting no change", "least_change_taken_as_resolved": "0.45 eV"}}}, "warnings": ["Nothing tests how far the two crystals would react in time, or whether this interface could be grown. Other faces, endings or oxygen contents can give very different values."], "caution": "Some of these results are doubtful; see the notes after them.", "substrate": {"formula": "Ta", "space_group": "Im-3m", "lattice_lengths_A": [3.294, 3.294, 3.294], "face": "(100)", "cells_in_the_ending": 1, "outer_planes_before_relaxing": "Ta, Ta at 1.6 Å", "bare_work_function_eV": 3.93}, "film": {"formula": "HfMo2", "space_group": "Fd-3m", "lattice_lengths_A": [7.535, 7.535, 7.535], "face": "(100)", "cells_in_the_ending": 1, "outer_planes_before_relaxing": "Mo₂, Hf at 0.9 Å, Mo₂ at 1.9 Å, Hf at 2.8 Å", "on_the_relaxed_bare_face": "each element's outermost atom lies at a depth of 0.0 Å for Mo and 1.0 Å for Hf", "note": "The lattice lengths are the unstrained crystal's, and the bare levels the strained film's.", "bare_work_function_eV": 3.77}, "fit": "2 cells of HfMo₂(100) on 5 of Ta(100), with [010] along [02-1], in 54.3 Å² and 77 atoms; the film is strained by −2.2% and −2.2% in the plane and +2.5% along its normal", "values": {"work_of_separation_J_per_m2": 5.25, "shortest_distance_across_A": 2.5, "contact_potential_eV": -0.15}, "standard_errors": {}, "definitions": {"work_of_separation_J_per_m2": "The energy to part the interface into two relaxed slabs, with the film still strained.", "shortest_distance_across_A": "The shortest distance between an atom of the substrate and one of the film.", "contact_potential_eV": "The film's work function less the substrate's, on the bare faces that join."}, "search": ["the learned potential PET-MAD, with D3's dispersion, relaxed 30 placings of 3 pairs of endings, and has a work of separation of 5.52 J/m² for this one", "HfMo₂ ends, before relaxing and in one cell of its face, in Mo₂, Hf at 0.9 Å, Mo₂ at 1.9 Å, Hf at 2.8 Å"], "other_endings": ["in the same DFT with HfMo₂ ending in Mo, Hf at 0.9 Å, Mo₂ at 1.9 Å, Hf at 2.8 Å (the cut goes through a plane of Mo₂, and leaves it partly filled, with Mo), which ranks 0.29 J/m² behind: contact potential −0.07 eV and work of separation 5.24 J/m², with a bare work function of 3.85 eV for HfMo₂ and Mo–Ta nearest across (its joined cell's furthest atom, of Mo, moved 2.54 Å; less sure, for a rearranged joined cell and a rearranged bare slab)", "in the same DFT with HfMo₂ ending in Hf, Mo₂ at 0.9 Å, Hf at 1.9 Å, Mo₂ at 2.8 Å, which ranks 0.52 J/m² behind: contact potential −0.07 eV and work of separation 4.72 J/m², with a bare work function of 3.86 eV for HfMo₂ and Mo–Ta nearest across (its joined cell's furthest atom, of Ta, moved 1.72 Å; less sure, for a rearranged joined cell)"], "bonding": "shortest distance across 2.50 Å (Mo–Ta, the film's atom first); contacts within 1.17 times their covalent radii and 0.7 Å of both atoms' shortest: Mo–Ta 35.0 per nm² at 2.50–3.45 Å, Hf–Ta 5.5 per nm² at 2.98–3.38 Å", "structure": {"cell_A": [[3.294, 6.588, 0.0], [-6.588, 3.294, 0.0], [0.0, 0.0, 38.4]], "symbols": "Ta Ta Ta Ta Ta Ta Ta Ta Ta Ta Ta Ta Ta Ta Ta Ta Ta Ta Ta Ta Ta Ta Ta Ta Ta Ta Ta Ta Ta Ta Ta Ta Ta Ta Ta Hf Mo Mo Hf Mo Mo Hf Mo Mo Hf Mo Mo Hf Mo Mo Hf Mo Mo Hf Mo Mo Hf Mo Mo Hf Mo Mo Hf Mo Mo Hf Mo Mo Hf Mo Mo Hf Mo Mo Hf Mo Mo", "substrate_atoms": 35, "positions_from_the_learned_potential_A": [[-3.3, 3.29, 7.48], [-1.65, 4.94, 8.92], [-3.3, 3.29, 10.58], [-1.65, 4.94, 12.26], [-3.29, 3.3, 13.88], [-1.56, 4.96, 15.53], [-3.36, 3.33, 17.18], [-3.3, 6.59, 7.48], [-1.65, 8.23, 8.92], [-3.3, 6.59, 10.58], [-1.65, 8.24, 12.26], [-3.28, 6.59, 13.88], [-1.59, 8.22, 15.48], [-3.18, 6.54, 16.99], [3.29, 6.59, 7.48], [-4.95, 4.94, 8.92], [3.29, 6.59, 10.58], [-4.94, 4.94, 12.26], [3.27, 6.59, 13.89], [-4.99, 4.94, 15.45], [3.2, 6.55, 17.08], [-0.01, 3.29, 7.48], [1.64, 4.94, 8.92], [-0.0, 3.29, 10.58], [1.65, 4.94, 12.26], [-0.01, 3.3, 13.89], [1.61, 4.94, 15.55], [-0.04, 3.42, 17.29], [-0.01, 6.59, 7.48], [-1.65, 1.64, 8.92], [-0.0, 6.59, 10.58], [-1.65, 1.65, 12.26], [0.02, 6.59, 13.88], [-1.7, 1.7, 15.59], [0.11, 6.59, 17.56], [1.04, 3.7, 30.92], [-5.98, 4.09, 30.17], [-3.45, 4.94, 30.18], [-1.42, 2.87, 29.18], [-5.13, 5.75, 28.24], [-4.3, 3.27, 28.24], [-0.6, 0.39, 27.32], [-4.31, 7.39, 26.34], [-0.19, 3.27, 26.34], [-4.72, 4.51, 25.4], [-3.49, 9.04, 24.43], [-1.02, 1.63, 24.43], [1.05, 3.69, 23.46], [-5.93, 4.09, 22.57], [-3.47, 4.92, 22.48], [-1.43, 2.87, 21.68], [-5.22, 5.85, 20.69], [-4.18, 3.26, 20.55], [-0.54, 0.28, 19.97], [2.1, 4.41, 18.73], [-5.06, 4.91, 18.39], [-3.9, 2.05, 30.92], [-1.04, 5.74, 30.17], [1.49, 6.59, 30.18], [-3.07, 7.81, 29.18], [-0.19, 7.4, 28.24], [0.64, 4.92, 28.24], [-2.25, 5.33, 27.32], [-2.66, 2.45, 26.34], [-1.84, 8.21, 26.34], [0.22, 6.16, 25.4], [-1.84, 4.1, 24.43], [-2.66, 6.57, 24.43], [-3.9, 2.03, 23.47], [-1.02, 5.75, 22.48], [1.42, 6.56, 22.56], [-3.05, 7.79, 21.57], [-0.17, 7.41, 20.55], [0.51, 4.95, 20.49], [-2.24, 5.32, 19.54], [-1.88, 2.19, 18.84], [-1.79, 8.32, 18.68]], "relaxed_positions_A": [[-3.3, 3.29, 7.48], [-1.65, 4.94, 8.92], [-3.3, 3.29, 10.58], [-1.65, 4.94, 12.26], [-3.27, 3.28, 13.9], [-1.53, 4.94, 15.55], [-3.31, 3.32, 17.18], [-3.3, 6.59, 7.48], [-1.65, 8.23, 8.92], [-3.3, 6.59, 10.58], [-1.65, 8.24, 12.26], [-3.27, 6.59, 13.9], [-1.55, 8.19, 15.5], [-3.18, 6.5, 16.98], [3.29, 6.59, 7.48], [-4.95, 4.94, 8.92], [3.29, 6.59, 10.58], [-4.94, 4.94, 12.26], [3.3, 6.58, 13.91], [-4.97, 4.93, 15.45], [3.23, 6.53, 17.09], [-0.01, 3.29, 7.48], [1.64, 4.94, 8.92], [-0.0, 3.29, 10.58], [1.65, 4.94, 12.26], [0.0, 3.3, 13.91], [1.63, 4.95, 15.55], [0.0, 3.39, 17.31], [-0.01, 6.59, 7.48], [-1.65, 1.64, 8.92], [-0.0, 6.59, 10.58], [-1.65, 1.65, 12.26], [0.04, 6.59, 13.88], [-1.65, 1.67, 15.61], [0.17, 6.57, 17.59], [1.04, 3.66, 31.03], [-5.98, 4.06, 30.28], [-3.45, 4.91, 30.28], [-1.43, 2.83, 29.29], [-5.13, 5.72, 28.35], [-4.31, 3.24, 28.35], [-0.6, 0.36, 27.43], [-4.31, 7.36, 26.45], [-0.19, 3.24, 26.45], [-4.72, 4.48, 25.5], [-3.49, 9.0, 24.54], [-1.02, 1.59, 24.54], [1.04, 3.65, 23.56], [-5.92, 4.06, 22.64], [-3.48, 4.89, 22.58], [-1.43, 2.84, 21.73], [-5.22, 5.83, 20.71], [-4.18, 3.26, 20.59], [-0.56, 0.27, 20.01], [2.1, 4.4, 18.76], [-5.01, 4.87, 18.41], [-3.91, 2.02, 31.03], [-1.04, 5.7, 30.28], [1.49, 6.55, 30.28], [-3.07, 7.77, 29.29], [-0.19, 7.36, 28.35], [0.64, 4.89, 28.35], [-2.25, 5.3, 27.43], [-2.66, 2.42, 26.45], [-1.84, 8.18, 26.45], [0.22, 6.12, 25.5], [-1.84, 4.06, 24.54], [-2.66, 6.53, 24.54], [-3.9, 2.01, 23.55], [-1.02, 5.72, 22.58], [1.42, 6.53, 22.64], [-3.06, 7.76, 21.63], [-0.18, 7.4, 20.6], [0.51, 4.9, 20.58], [-2.23, 5.29, 19.6], [-1.86, 2.17, 18.86], [-1.77, 8.29, 18.69]], "largest_force_eV_per_A": 0.044}, "notes_on_the_results": {"warnings": ["The joined cell has rearranged, moving an atom of Mo in HfMo₂ by 2.5 Å, and another search could end elsewhere."]}, "run_times": ["structure search with the learned potential PET-MAD and D3 (77 atoms): 153 s on 16 vCPUs (AMD EPYC).", "r²SCAN+rVV10 relaxation of a slab in our DFT code, 7 runs (35 to 77 atoms): 23 to 320 s each on 16 vCPUs (AMD EPYC, Intel Xeon).", "r²SCAN+rVV10 single point of a slab in our DFT code, 7 runs (35 to 77 atoms): 27 to 252 s each on 16 vCPUs (AMD EPYC, Intel Xeon)."]}